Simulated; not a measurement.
{"formula": "La2MgRh3P4", "space_group": "P-4m2", "property": "relaxed structure and formation energy", "method": {"name": "r²SCAN", "program": "dft", "known_error": "On compounds other than oxides and halides in our tests, it missed measured formation enthalpies by 0.06 eV per atom and volumes by 1.6% on average. Its competing phases and elements may have used any of our builds. Put on one zero, their energies agreed within 0.13 meV per atom in nine of ten, but about one magnetic run in fifty ended in another state."}, "notes": ["A learned potential took the relaxation's first steps, and DFT finished it. No distortion of lower symmetry was looked for, except any that an order of spins or orbitals brings, so the crystal may be unstable against one.", "The hull is built from a list of measured and predicted phases of these elements, in the same method. Most of those were relaxed by a learned potential and then loosely by DFT, which in a few left the potential's cell as it was.", "In our tests the cohesive energies of 22 transition metals missed by 0.4 eV per atom on average, and a compound carries its elements' errors in proportion.", "The states at the Fermi level are averaged over about 0.1 eV.", "A label such as Rh1 counts that element's sites, in the structure's order.", "Our list of phases has no other structure of this formula, so none was compared."], "structure": {"cell": {"a": 4.23, "c": 9.902}, "sites": [["La", "2g", 0, 0.5, 0.2645], ["Mg", "1a", 0, 0, 0], ["Rh", "1b", 0.5, 0.5, 0], ["Rh", "2g", 0, 0.5, 0.6044], ["P", "1c", 0.5, 0.5, 0.5], ["P", "1d", 0, 0, 0.5], ["P", "2g", 0, 0.5, 0.8536]], "relaxed_in": "r²SCAN", "before_relaxation": {"source": "a calculated one from the Alexandria database", "space_group": "P-4m2", "cell": {"a": 4.245, "c": 9.916}, "sites": [["La", "2g", 0, 0.5, 0.2655], ["Mg", "1a", 0, 0, 0], ["Rh", "1b", 0.5, 0.5, 0], ["Rh", "2g", 0, 0.5, 0.606], ["P", "1c", 0.5, 0.5, 0.5], ["P", "1d", 0, 0, 0.5], ["P", "2g", 0, 0.5, 0.8529]]}}, "values": {"formation_energy_eV_per_atom": -1.186, "energy_above_hull_meV_per_atom": 49, "cohesive_energy_eV_per_atom": 5.13, "band_gap_eV": 0.0, "states_at_fermi_level_per_eV_per_atom": 0.34, "unenhanced_sommerfeld_coefficient_mJ_per_K2_per_mol_of_atoms": 0.81, "density_g_per_cm3": 6.89, "volume_Å3_per_atom": 17.71, "magnetic_order": "none", "dimensions_of_bonding": 3, "is_polar": false, "nearest_neighbours_Å": {"Rh–P": 2.35, "Mg–P": 2.56, "La–P": 3.15}, "neighbours": {"La": "8 P (4 at 3.15 and 4 at 3.21 Å), 7 Rh (4 at 3.26 and 3 at 3.37 Å) and 2 Mg at 3.37 Å", "Mg": "4 P at 2.56 Å, 4 Rh at 2.99 Å and 4 La at 3.37 Å [MgP₄ tetrahedron]", "Rh1": "4 P at 2.56 Å, 4 Mg at 2.99 Å and 4 La at 3.37 Å [RhP₄ tetrahedron]", "Rh2": "5 P (4 at 2.35 and 1 at 2.47 Å) and 5 La (4 at 3.26 and 1 at 3.37 Å) [distorted RhP₅ square pyramid]", "P1 and P2": "4 Rh at 2.35 Å and 4 La at 3.15 Å", "P3": "3 Rh (1 at 2.47 and 2 at 2.56 Å), 2 Mg at 2.56 Å and 4 La at 3.21 Å"}, "shortest_distances_of_other_pairs_Å": {"Rh–Rh": 3.64}, "lowest_mixture_of_other_formulas": [{"formula": "Mg4Rh7P6", "space_group": "Im-3m", "share_of_atoms": 0.425, "formation_energy_eV_per_atom": -0.845, "structure_is_from": "the Materials Project"}, {"formula": "LaP", "space_group": "Fm-3m", "share_of_atoms": 0.35, "formation_energy_eV_per_atom": -1.823, "structure_is_from": "the Materials Project"}, {"formula": "La7Rh17P12", "space_group": "C2/m", "share_of_atoms": 0.129, "formation_energy_eV_per_atom": -1.214, "structure_is_by_analogy": true}, {"formula": "Rh2P", "space_group": "Fm-3m", "share_of_atoms": 0.096, "formation_energy_eV_per_atom": -0.844, "structure_is_from": "the Materials Project"}], "energy_above_that_mixture_meV_per_atom": 49}, "notes_on_the_results": {"notes": ["Through its 8 P, La shares faces with 4 La and 5 Rh, edges with 4 La, 2 Mg and 2 Rh, and corners with 4 La, 4 Mg and 8 Rh. Through its 4 P, Mg shares edges with 4 La and 4 Rh, and corners with 8 La, 4 Mg (Mg–P–Mg 111°) and 4 Rh. Through its 4 P, Rh1 shares edges with 4 La and 4 Mg, and corners with 8 La and 8 Rh (Rh–P–Rh 111 to 124°). Through its 5 P, Rh2 shares faces with 5 La, edges with 4 Rh, and corners with 4 La, 2 Mg and 6 Rh (Rh–P–Rh 124 to 128°).", "The formation energy is relative to double hcp La, hcp Mg, fcc Rh and black P (measured enthalpies usually start from red P or else from white P, which lies higher).", "No lower state came from starting with parallel or opposed spins."]}, "run_times": {"relaxation_and_ground_state": ["The learned potential PET-MAD, first guess at the structure, which DFT may not use (10 atoms): 11 s on 4 vCPUs (AMD EPYC).", "r²SCAN single point, 8 runs (10 atoms): from 11 s (196 k-points, light settings) to 24 s (196 k-points, spin-polarised, light settings) on 4 vCPUs (AMD EPYC), summing to 2.3 min.", "r²SCAN single point, 3 runs (20 atoms, spin-polarised, light settings): from 13 s (100 k-points) to 22 s (128 k-points) on 16 vCPUs (AMD EPYC), summing to 50 s.", "r²SCAN relaxation (10 atoms, 256 k-points, 5 steps): 11 s on 16 vCPUs (AMD EPYC).", "r²SCAN single point with band energies (10 atoms, 256 k-points, bands at 126 k-points): 12 s on 16 vCPUs (AMD EPYC).", "Together these used 30 vCPU-minutes."]}}